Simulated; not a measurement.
{"formula": "C15H18ClNO4S", "space_group": "P2_1", "property": "orbital make-up of the electronic states", "method": {"name": "r²SCAN+rVV10, with Löwdin's projections of the states", "program": "our DFT code", "known_error": "In our tests on 61 crystals, our DFT code and VASP agreed within 0.05 eV on a centre and 1 point on a share nine times in ten, but another choice of orbitals often changes a share by 10 to 60% of itself, and typically moves a centre by 0.1 eV, or by 0.3 for an early metal's d and 0.7 for a metal's p."}, "notes": ["Our DFT code projects the states on free atoms' orbitals, made orthogonal by Löwdin's method, and our own script averages over energy, so counts and shares are approximate.", "A shell's centre is the mean energy of the middle 80% of its filled states, over all its element's atoms, and its marks are the means around their 10% and 90% points. Its count includes its share of the bonds, so a formally empty shell has one too.", "Energies are from the valence-band top, and states are counted down to −12 eV. A shell may have gaps between its marks, so its centre is a mean and needn't be a level. Weight in a distant band can pull a mark far out, and the centre too.", "The shares of the highest filled and the lowest empty state are means over any states that are degenerate with them. Those within 0.3 eV can differ, since a flatter band nearby can outweigh that state.", "The rest of the states lies in shells that aren't named, such as most elements' outer s, or in no orbital, as between the atoms.", "The remaining notes are on the crystal's structure and ground state.", "In a crystal of molecules, the gap in r²SCAN+rVV10 was typically 35 to 45% narrower than by G₀W₀ in our tests."], "caution": "Some of these results are doubtful; see the notes after them.", "structure": {"cell": {"a": 6.254, "b": 10.529, "c": 12.053, "beta": 93.85}, "sites": [["C", "2a", -0.0127, 0.0073, 0.3702], ["C", "2a", 0.0304, 0.0132, 0.0148], ["C", "2a", 0.0199, 0.1372, 0.3838], ["C", "2a", 0.1437, 0.9351, 0.3231], ["C", "2a", 0.211, 0.4915, -0.0095], ["C", "2a", 0.2062, 0.194, 0.3507], ["C", "2a", 0.2208, 0.3987, 0.1761], ["C", "2a", 0.2412, 0.3331, 0.372], ["C", "2a", 0.2755, 0.3732, 0.9289], ["C", "2a", 0.2971, 0.9608, 0.7299], ["C", "2a", 0.3302, 0.9906, 0.2887], ["C", "2a", 0.3228, 0.6084, 0.949], ["C", "2a", 0.3607, 0.1202, 0.3032], ["C", "2a", 0.4845, 0.5, 0.3079], ["C", "2a", 0.4943, 0.5146, 0.4339], ["H", "2a", 0.0706, 0.0777, 0.9482], ["H", "2a", 0.0797, 0.0582, 0.094], ["H", "2a", 0.1014, 0.6947, 0.5798], ["H", "2a", 0.1193, 0.9252, 1.0071], ["H", "2a", 0.0934, 0.3761, 0.3984], ["H", "2a", 0.1574, 0.4619, 0.6045], ["H", "2a", 0.2002, 0.2888, 0.9609], ["H", "2a", 0.1483, 0.8373, 0.8092], ["H", "2a", 0.2243, 0.3826, 0.841], ["H", "2a", 0.2763, 0.6928, -0.0059], ["H", "2a", 0.2744, 0.6221, 0.8612], ["H", "2a", 0.368, 0.578, 0.4589], ["H", "2a", 0.3501, 0.0497, 0.5339], ["H", "2a", 0.4494, 0.3616, 0.9371], ["H", "2a", 0.449, 0.9327, 0.2513], ["H", "2a", 0.445, 0.5912, 0.2685], ["H", "2a", 0.5048, 0.1654, 0.277], ["H", "2a", 0.4968, 0.5979, 0.9585], ["O", "2a", 0.0795, 0.3204, 0.1494], ["O", "2a", 0.1394, 0.026, 0.7086], ["O", "2a", 0.2995, 0.4827, 0.1074], ["O", "2a", 0.298, 0.8531, 0.7857], ["N", "2a", 0.3169, 0.4076, 0.2795], ["S", "2a", 0.452, 0.3546, 0.4832], ["Cl", "2a", 0.101, 0.7732, 0.3062]], "relaxed_in": "r²SCAN+rVV10", "starting_structure": "a measured one from the Crystallography Open Database"}, "values": {"filled_shells": {"C 2p": {"electrons_per_atom": 2.7, "centre_eV": -4.86, "lower_mark_eV": -9.0, "upper_mark_eV": -1.7}, "H 1s": {"electrons_per_atom": 0.7, "centre_eV": -4.99, "lower_mark_eV": -9.4, "upper_mark_eV": -2.7}, "O 2p": {"electrons_per_atom": 4.6, "centre_eV": -3.9, "lower_mark_eV": -8.4, "upper_mark_eV": -1.1}, "N 2p": {"electrons_per_atom": 3.5, "centre_eV": -5.15, "lower_mark_eV": -10.7, "upper_mark_eV": -0.3}, "S 3p": {"electrons_per_atom": 4.0, "centre_eV": -2.07, "lower_mark_eV": -6.0, "upper_mark_eV": -0.1}, "Cl 3p": {"electrons_per_atom": 5.1, "centre_eV": -2.92, "lower_mark_eV": -6.3, "upper_mark_eV": -1.2}}, "shares_within_0.3_eV_of_the_valence_band_top_percent": {"S 3p": 39, "C 2p": 23, "O 2p": 14, "N 2p": 11, "Cl 3p": 5, "H 1s": 5, "the rest": 2}, "shares_within_0.3_eV_of_the_conduction_band_bottom_percent": {"C 2p": 82, "S 3p": 5, "Cl 3p": 2, "H 1s": 1, "O 2p": 1, "the rest": 9}, "shares_of_the_highest_filled_state_percent": {"S 3p": 79, "C 2p": 10, "H 1s": 5, "O 2p": 1, "N 2p": 1, "the rest": 2}, "shares_of_the_lowest_empty_state_percent": {"C 2p": 80, "S 3p": 7, "Cl 3p": 2, "H 1s": 1, "the rest": 9}}, "ground_state": {"method": "r²SCAN+rVV10", "program": "our DFT code", "energy_above_hull_meV_per_atom": 191, "magnetic_order": "none"}, "notes_on_the_results": {"notes": ["What a shell has below the lowest energy that is counted, as in the 2s bands of N, O and F, is left out, so its count can be short. That limit may run through a band here, so the marks and centres of N 2p may depend on it.", "The remaining notes are on the crystal's structure and ground state.", "Its volume ends 7% smaller than in the measured structure from which it began. The calculation leaves out thermal and zero-point expansion."]}, "run_times": {"this_property": ["Our DFT code, r²SCAN+rVV10 single point with density of states (80 atoms, 36 k-points, 270-point k-mesh for the density of states): 8.1 min on 16 vCPUs (Intel Xeon)."]}}